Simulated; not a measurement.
{"formula": "TiP2Se6", "space_group": "R3", "property": "band gap", "method": {"name": "HSE06, without phonons or spin–orbit coupling, but for the values that name the coupling", "program": "dft", "known_error": "In our tests on 150 semiconductors to which it gave 1 to 4 eV, HSE06 missed the measured gap by 0.3 eV on average, and was up to about 1 eV too narrow in ionic ones."}, "notes": ["HSE06's band edges were sought on its k-mesh, at points where the ground state's bands lie at or near their edges, and where its own levels pointed to a narrower gap. So a place that symmetry doesn't fix is usually taken from those bands, and is only rough.", "Coordinates of k are in the reciprocal axes of the conventional cell."], "values": {"band_gap_eV": 1.94, "gap_type": "indirect", "valence_top_at": "near k = (0.6, −0.3, 1)", "conduction_bottom_at": "near k = (0.45, 0.01, 0.15)", "least_direct_gap_eV": 2.0, "least_direct_gap_at": "near k = (0.55, −0.28, 0.39)", "band_gap_with_spin_orbit_eV": 1.91}, "structure": {"cell": {"a": 6.348, "c": 19.896}, "sites": [["Ti", "3a", 0, 0, 0], ["P", "3a", 0, 0, 0.2775], ["P", "3a", 0, 0, 0.3873], ["Se", "9b", 0.0178, 0.3722, 0.7506], ["Se", "9b", 0.0202, 0.6453, 0.5817]], "relaxed_in": "r²SCAN+rVV10", "starting_structure": "a calculated one from the Alexandria database"}, "ground_state": {"method": "r²SCAN+rVV10", "program": "dft", "energy_above_hull_meV_per_atom": 0, "band_gap_eV": 1.32, "magnetic_order": "none"}, "notes_on_the_results": {"notes": ["The gap with spin–orbit coupling is HSE06's, less the 0.03 eV that the coupling takes from the gap in r²SCAN on this structure."]}, "run_times": {"this_property": ["HSE06 single point with band energies (9 atoms, 81 k-points, bands at 6 k-points): 50 s on 16 vCPUs (AMD EPYC).", "r²SCAN single point, 2 runs (9 atoms): 8 s (50 k-points) and 14 s (196 k-points) on 4 vCPUs (AMD EPYC).", "r²SCAN single point with band energies, 3 runs (9 atoms, 50 k-points): from 12 s (bands at 30 k-points) to 18 s (bands at 65 k-points) on 4 vCPUs (AMD EPYC), summing to 46 s.", "r²SCAN+SOC single point with band energies (9 atoms, 50 k-points, with a search for the band edges over many further k-points): 40 s on 16 vCPUs (AMD EPYC).", "Together these used 29 vCPU-minutes.", "Of these, the runs added for a study of the band edges with spin–orbit coupling (methods run: r²SCAN, r²SCAN+SOC) used 15 vCPU-minutes.", "A calculation may also rest on runs that weren't added for it."]}}